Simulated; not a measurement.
{"formula": "Sr3Ge2As4", "space_group": "P2_1/c", "property": "a calculation that gave no result", "of": {"calculation": "the electrons' response", "settings": {"functional": "hse06"}}, "method": {"name": "the electrons' response in HSE06, for the crystal as relaxed in r²SCAN+rVV10", "program": "dft"}, "caution": "The crystal's structure or ground state is in some doubt; see the notes after the results.", "structure": {"cell": {"a": 7.623, "b": 18.507, "c": 7.465, "beta": 111.85}, "sites": [["Sr", "4e", 0.2187, 0.1847, 0.0119], ["Sr", "4e", 0.2555, 0.0627, 0.5114], ["Sr", "4e", 0.2604, 0.559, 0.5031], ["Ge", "4e", 0.212, 0.6287, 0.0281], ["Ge", "4e", 0.3135, 0.7401, 0.9149], ["As", "4e", 0.0084, 0.5608, 0.7538], ["As", "4e", 0.0411, 0.686, 0.2204], ["As", "4e", 0.4953, 0.5681, 0.2405], ["As", "4e", 0.4995, 0.6982, 0.7233]], "relaxed_in": "r²SCAN+rVV10", "starting_structure": "a measured one from the Crystallography Open Database"}, "ground_state": {"method": "r²SCAN+rVV10", "program": "dft", "energy_above_hull_meV_per_atom": 0, "magnetic_order": "none"}, "notes_on_the_results": {"notes": ["It was stopped before it finished.", "The remaining notes are on the crystal's structure and ground state.", "At its size, the gap in r²SCAN+rVV10 is typically 20 to 40% too narrow, by our tests, and can be under half the real one."]}, "run_times": {"this_calculation": ["HSE06 single point (36 atoms, 10 k-points): 1.8 min on 16 vCPUs (Intel Xeon).", "HSE06 DFPT permittivity and Born charges with their ground state, unfinished (36 atoms, 10 k-points): 10 h on 32 vCPUs (Intel Xeon).", "Together these used 321 vCPU-hours."]}}